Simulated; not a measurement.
{"material": "Ni(111) on CaMoO₄(112) (scheelite structure)", "family": "metal films on oxides and halides", "design": {"metal": "Ni(111)", "substrate": "CaMoO4(112)"}, "interface": "Ni(111) on CaMoO₄(112) (scheelite structure)", "metal_structure": "fcc", "model": "A clean film on a clean face, at 0 K. It is strained to a common cell with at least six of its atoms to a layer, and never to a smaller one or a multiple of that, even where the two lattices match, so it usually meets the face at many different sites. The work of adhesion is the work to part them, or twice the metal's surface energy if that is less. The contact angle follows from it by the Young–Dupré equation.", "method": "r²SCAN+rVV10 with PAW at 450 eV, in the DFT code. The learned potential PET-MAD searched for the face's reconstruction and the film's placing, and DFT relaxed the lowest that it found, with the ceramic's lower half held and the film's outer layers rigid. There is no dipole correction. Each material's crystal and surface energy, and an insulator's band edges, were calculated once beforehand, and aren't among this design's timed runs.", "check_against_measurements": {"summary": "The work of adhesion was compared with published wetting, mostly read at second hand (Harding 1970, Ogino 1973, Li 1992, Gladkikh 2015, and others). Nearly all is of liquid drops, whose works were divided by 0.78, the median ratio of the liquids' measured tensions to the calculated surface energies. On 46 pairs, changes were 0.73 J/m² off, against 0.84 for predicting none, but changes of substrate alone were no better than predicting none, and Fe, Co and Ni on silica came out about 1 J/m² too low. So the least change is supported only for a change of metal. A single contact angle, fitted to all pairs, does better, at 0.60. Pairs that reacted in the laboratory were left out, though some are allowed here, such as Ti on MgO. The angle was not scored, and the height and the barrier are unchecked. Three pairs that were found later, on Y₂O₃ and BaTiO₃, were missed by 0.4 to 0.6 J/m², and leave those figures nearly as they are. Only 16 of the listed crystals were compared, so the rest are unchecked, as are films of Sb, Bi and compounds.", "properties": {"work of adhesion": {"bar": "missed, with an error in a change of 0.73 J/m² where at most 0.45 was allowed, and 73% of signs right where 80% were needed", "least_change_taken_as_resolved": "0.8 J/m²"}}, "failed": {"a work of adhesion's change between two substrates": "an error in a change of 0.68 J/m², against a bar of 0.45 and 0.60 for predicting no change"}}, "known_limit": "The work to part is the strained film's, while the metal's surface energy is the unstrained one. The contact angle, the cap on the work of adhesion and any interface energy therefore mix the two, and may be biased where the strain changes the film's area by over 5%, as it does in this cell. The size of that bias wasn't calculated.", "warnings": ["A barrier below about 1 eV may be no barrier at all, since r²SCAN's Fermi level stops near its own conduction edge, which lies up to 0.8 eV below HSE06's.", "The pair was screened for reactions by a potential with no spin, which can miss this metal's.", "There is no Hubbard U, and no spin unless the metal is a magnet, so electrons that pass to the oxide's cations are poorly described."], "work_of_adhesion_J_per_m2": 0.98, "work_to_part_J_per_m2": 0.98, "work_to_part_before_sides_relax_J_per_m2": 1.39, "work_to_part_by_PET_MAD_J_per_m2": 0.75, "given_back_as_sides_relax_J_per_m2": {"film": 0.1, "ceramic": 0.32}, "contact_angle_degrees": 127, "metal_surface_energy_J_per_m2": 2.47, "ceramic_surface_energy_mean_of_both_faces_J_per_m2": 0.8, "first_layer_above_highest_ceramic_atom_angstrom": 1.22, "first_layer_to_nearest_ceramic_atom": {"Ni–O": {"least_angstrom": 1.89, "mean_angstrom": 2.4, "film_atoms": 18, "film_atoms_near_the_least": 12, "near_means_within_angstrom": 0.35}, "Ni–Ca": {"least_angstrom": 3.0, "mean_angstrom": 3.53, "film_atoms": 18, "film_atoms_near_the_least": 7, "near_means_within_angstrom": 0.35}, "Ni–Mo": {"least_angstrom": 2.92, "mean_angstrom": 3.6, "film_atoms": 18, "film_atoms_near_the_least": 6, "near_means_within_angstrom": 0.35}}, "in_the_top_angstrom_of_a_cell_of_the_bare_face": "2 O", "area_angstrom2": 99.2, "film_principal_strains": [0.0591, 0.0005], "angle_as_laid_between_film_shortest_in_plane_bond_and_face_shortest_repeat_degrees": 28.6, "k_mesh": [4, 2, 1], "electron_barrier_with_HSE06_edges_eV": 0.74, "ceramic_HSE06_gap_on_its_mesh_eV": 4.86, "barrier_range_over_the_middle_atoms_eV": 0.68, "barrier_definition": "The bulk's HSE06 conduction edge, lined up on the electrostatic potential at the slab's middle atoms, less the slab's r²SCAN+rVV10 Fermi level. The range is the span of those atoms' line-ups. That span is between single sites of a thin, relaxed slab, and isn't the mean's error. In 173 test designs the innermost atoms alone moved the mean by at most about 0.25 eV.", "bulk_HSE06_and_r2SCAN_edges_seconds_on_16_CPUs": 61, "crystals": ["CaMoO₄ is indexed in I41/a, with a = 5.202 Å, c = 11.306 Å, as DFT relaxed it. It started from the Crystallography Open Database's entry 1570754, which PET-MAD relaxed first."], "structure_relaxed_by_PET_MAD": {"cell_angstrom": [[-7.357, 0.0, 0.0], [0.0, -13.488, 0.0], [0.0, 0.0, 27.605]], "elements": ["O", "O", "O", "O", "O", "O", "O", "O", "Ca", "Ca", "Ca", "Ca", "Mo", "Mo", "Mo", "Mo", "O", "O", "O", "O", "O", "O", "O", "O", "O", "O", "O", "O", "O", "O", "O", "O", "Ca", "Ca", "Ca", "Ca", "Mo", "Mo", "Mo", "Mo", "O", "O", "O", "O", "O", "O", "O", "O", "O", "O", "O", "O", "O", "O", "O", "O", "Ca", "Ca", "Ca", "Ca", "Mo", "Mo", "Mo", "Mo", "O", "O", "O", "O", "O", "O", "O", "O", "Ni", "Ni", "Ni", "Ni", "Ni", "Ni", "Ni", "Ni", "Ni", "Ni", "Ni", "Ni", "Ni", "Ni", "Ni", "Ni", "Ni", "Ni", "Ni", "Ni", "Ni", "Ni", "Ni", "Ni", "Ni", "Ni", "Ni", "Ni", "Ni", "Ni", "Ni", "Ni", "Ni", "Ni", "Ni", "Ni", "Ni", "Ni", "Ni", "Ni", "Ni", "Ni", "Ni", "Ni", "Ni", "Ni", "Ni", "Ni", "Ni", "Ni", "Ni", "Ni", "Ni", "Ni", "Ni", "Ni", "Ni", "Ni", "Ni", "Ni", "Ni", "Ni", "Ni", "Ni", "Ni", "Ni", "Ni", "Ni", "Ni", "Ni", "Ni", "Ni"], "positions_angstrom": [[-1.695, -0.825, 5.5], [-1.695, -7.569, 5.5], [-1.399, -4.53, 6.372], [-1.399, -11.275, 6.372], [-6.949, -2.342, 6.59], [-6.949, -9.086, 6.59], [-5.829, -4.943, 6.787], [-5.829, -11.687, 6.787], [-5.646, -0.516, 7.315], [-5.646, -7.26, 7.315], [-3.587, -4.119, 7.288], [-3.587, -10.863, 7.288], [-1.885, -0.638, 7.173], [-1.885, -7.382, 7.173], [-7.3, -3.962, 7.171], [-7.3, -10.707, 7.171], [-3.403, -6.41, 7.366], [-3.403, -13.154, 7.366], [-2.314, -2.236, 7.869], [-2.314, -8.981, 7.869], [-0.401, -13.444, 7.966], [-0.401, -6.7, 7.966], [-5.136, -2.64, 8.541], [-5.136, -9.384, 8.541], [-0.275, -3.972, 8.938], [-0.275, -10.716, 8.938], [-5.15, -6.634, 9.483], [-5.15, -13.378, 9.483], [-3.348, -4.417, 9.581], [-3.348, -11.161, 9.581], [-2.224, -0.264, 10.025], [-2.224, -7.008, 10.025], [-1.839, -2.646, 10.274], [-1.839, -9.391, 10.274], [0.0, -6.019, 10.274], [0.0, -12.763, 10.274], [-5.518, -2.646, 10.274], [-5.518, -9.391, 10.274], [-3.678, -6.019, 10.274], [-3.678, -12.763, 10.274], [-6.977, -1.65, 10.621], [-6.96, -8.396, 10.667], [-5.824, -4.253, 10.975], [-5.825, -10.987, 10.997], [-4.039, -2.027, 11.051], [-4.06, -8.808, 11.105], [-1.52, -4.684, 11.71], [-1.544, -11.404, 11.706], [-4.03, -6.046, 12.025], [-3.958, -12.755, 12.053], [-1.427, -1.981, 12.643], [-1.536, -8.696, 12.535], [-6.989, -6.439, 12.709], [-6.867, -13.132, 12.593], [-5.784, -2.298, 13.029], [-5.835, -9.013, 13.221], [-5.539, -4.625, 13.318], [-5.521, -11.35, 13.347], [-3.578, -1.338, 13.32], [-3.646, -8.093, 13.349], [-1.896, -4.641, 13.448], [-1.841, -11.467, 13.452], [-7.233, -1.277, 13.199], [-7.369, -8.085, 13.251], [-3.371, -3.652, 13.648], [-3.331, -10.534, 13.938], [-2.411, -6.205, 14.167], [-1.986, -13.148, 14.095], [-0.371, -4.088, 14.28], [-0.378, -10.727, 14.199], [-0.515, -7.885, 14.992], [0.263, -1.035, 15.004], [-9.407, -13.066, 16.076], [-8.018, -24.308, 16.123], [-9.356, -17.512, 16.324], [-8.21, -15.329, 16.306], [-6.844, -13.002, 16.24], [-5.586, -24.3, 16.323], [-9.271, -22.064, 16.241], [-7.977, -19.801, 16.29], [-6.906, -17.595, 16.108], [-5.631, -15.32, 16.21], [-11.798, -13.042, 16.241], [-10.576, -24.225, 16.01], [-6.687, -22.069, 16.304], [-5.518, -19.767, 16.241], [-11.772, -17.524, 16.23], [-10.606, -15.293, 16.307], [-11.686, -21.998, 16.282], [-10.452, -19.76, 16.065], [-10.517, -13.824, 18.158], [-9.29, -25.097, 18.065], [-10.549, -18.383, 18.161], [-9.32, -16.088, 18.209], [-8.095, -13.831, 18.173], [-6.846, -25.119, 18.161], [-10.475, -22.887, 18.128], [-9.288, -20.61, 18.171], [-8.082, -18.376, 18.163], [-6.867, -16.138, 18.164], [-5.622, -13.865, 18.183], [-11.711, -25.094, 18.172], [-8.039, -22.892, 18.174], [-6.803, -20.599, 18.208], [-5.651, -18.329, 18.139], [-11.787, -16.108, 18.182], [-5.581, -22.838, 18.2], [-11.7, -20.577, 18.154], [-11.744, -14.669, 20.104], [-10.518, -12.421, 20.104], [-11.744, -19.166, 20.104], [-10.518, -16.918, 20.104], [-9.292, -14.669, 20.104], [-8.066, -12.421, 20.104], [-11.744, -23.662, 20.104], [-10.518, -21.414, 20.104], [-9.292, -19.166, 20.104], [-8.066, -16.918, 20.104], [-6.839, -14.669, 20.104], [-5.613, -12.421, 20.104], [-9.292, -23.662, 20.104], [-8.066, -21.414, 20.104], [-6.839, -19.166, 20.104], [-5.613, -16.918, 20.104], [-6.839, -23.662, 20.104], [-5.613, -21.414, 20.104], [-9.292, -13.171, 22.105], [-8.066, -24.411, 22.105], [-9.292, -17.667, 22.105], [-8.066, -15.419, 22.105], [-6.839, -13.171, 22.105], [-5.613, -24.411, 22.105], [-9.292, -22.163, 22.105], [-8.066, -19.915, 22.105], [-6.839, -17.667, 22.105], [-5.613, -15.419, 22.105], [-11.744, -13.171, 22.105], [-10.518, -24.411, 22.105], [-6.839, -22.163, 22.105], [-5.613, -19.915, 22.105], [-11.744, -17.667, 22.105], [-10.518, -15.419, 22.105], [-11.744, -22.163, 22.105], [-10.518, -19.915, 22.105]]}, "structure_relaxed_by_DFT": {"cell_angstrom": [[-7.357, 0.0, 0.0], [0.0, -13.488, 0.0], [0.0, 0.0, 27.605]], "elements": ["O", "O", "O", "O", "O", "O", "O", "O", "Ca", "Ca", "Ca", "Ca", "Mo", "Mo", "Mo", "Mo", "O", "O", "O", "O", "O", "O", "O", "O", "O", "O", "O", "O", "O", "O", "O", "O", "Ca", "Ca", "Ca", "Ca", "Mo", "Mo", "Mo", "Mo", "O", "O", "O", "O", "O", "O", "O", "O", "O", "O", "O", "O", "O", "O", "O", "O", "Ca", "Ca", "Ca", "Ca", "Mo", "Mo", "Mo", "Mo", "O", "O", "O", "O", "O", "O", "O", "O", "Ni", "Ni", "Ni", "Ni", "Ni", "Ni", "Ni", "Ni", "Ni", "Ni", "Ni", "Ni", "Ni", "Ni", "Ni", "Ni", "Ni", "Ni", "Ni", "Ni", "Ni", "Ni", "Ni", "Ni", "Ni", "Ni", "Ni", "Ni", "Ni", "Ni", "Ni", "Ni", "Ni", "Ni", "Ni", "Ni", "Ni", "Ni", "Ni", "Ni", "Ni", "Ni", "Ni", "Ni", "Ni", "Ni", "Ni", "Ni", "Ni", "Ni", "Ni", "Ni", "Ni", "Ni", "Ni", "Ni", "Ni", "Ni", "Ni", "Ni", "Ni", "Ni", "Ni", "Ni", "Ni", "Ni", "Ni", "Ni", "Ni", "Ni", "Ni", "Ni"], "positions_angstrom": [[-1.695, -0.825, 5.5], [-1.695, -7.569, 5.5], [-1.399, -4.53, 6.372], [-1.399, -11.275, 6.372], [-6.949, -2.342, 6.59], [-6.949, -9.086, 6.59], [-5.829, -4.943, 6.787], [-5.829, -11.687, 6.787], [-5.646, -0.516, 7.315], [-5.646, -7.26, 7.315], [-3.587, -4.119, 7.288], [-3.587, -10.863, 7.288], [-1.885, -0.638, 7.173], [-1.885, -7.382, 7.173], [-7.3, -3.962, 7.171], [-7.3, -10.707, 7.171], [-3.403, -6.41, 7.366], [-3.403, -13.154, 7.366], [-2.314, -2.236, 7.869], [-2.314, -8.981, 7.869], [-0.401, -13.444, 7.966], [-0.401, -6.7, 7.966], [-5.136, -2.64, 8.541], [-5.136, -9.384, 8.541], [-0.275, -3.972, 8.938], [-0.275, -10.716, 8.938], [-5.15, -6.634, 9.483], [-5.15, -13.378, 9.483], [-3.348, -4.417, 9.581], [-3.348, -11.161, 9.581], [-2.224, -0.264, 10.025], [-2.224, -7.008, 10.025], [-1.839, -2.646, 10.274], [-1.839, -9.391, 10.274], [0.0, -6.019, 10.274], [0.0, -12.763, 10.274], [-5.518, -2.646, 10.274], [-5.518, -9.391, 10.274], [-3.678, -6.019, 10.274], [-3.678, -12.763, 10.274], [-6.992, -1.654, 10.528], [-6.976, -8.403, 10.619], [-5.811, -4.273, 10.922], [-5.796, -11.006, 10.95], [-4.051, -2.0, 11.047], [-4.053, -8.776, 11.059], [-1.526, -4.671, 11.655], [-1.512, -11.409, 11.594], [-4.021, -6.018, 12.018], [-3.938, -12.742, 12.047], [-1.498, -1.994, 12.585], [-1.578, -8.674, 12.476], [-6.99, -6.448, 12.644], [-6.832, -13.142, 12.523], [-5.92, -2.357, 12.92], [-5.809, -9.044, 13.078], [-5.676, -4.64, 13.282], [-5.519, -11.345, 13.335], [-3.626, -1.37, 13.318], [-3.657, -8.133, 13.343], [-2.048, -4.672, 13.368], [-1.818, -11.485, 13.346], [-7.31, -1.254, 13.165], [-7.367, -8.13, 13.167], [-3.535, -3.7, 13.61], [-3.296, -10.566, 13.841], [-2.439, -6.252, 14.104], [-1.897, -13.173, 13.986], [-0.676, -4.065, 14.4], [-0.383, -10.703, 14.092], [-0.493, -7.887, 14.921], [0.401, -1.023, 14.947], [-9.289, -13.034, 16.043], [-7.938, -24.314, 16.076], [-9.134, -17.504, 16.198], [-8.105, -15.283, 16.24], [-6.732, -12.976, 16.179], [-5.501, -24.283, 16.284], [-9.199, -22.072, 16.188], [-7.866, -19.817, 16.213], [-6.708, -17.615, 16.135], [-5.514, -15.307, 16.15], [-11.681, -13.026, 16.204], [-10.476, -24.24, 16.023], [-6.609, -22.075, 16.21], [-5.413, -19.761, 16.189], [-11.618, -17.508, 16.118], [-10.491, -15.265, 16.267], [-11.612, -22.006, 16.258], [-10.367, -19.778, 16.052], [-10.426, -13.805, 18.127], [-9.2, -25.074, 18.058], [-10.403, -18.337, 18.096], [-9.216, -16.078, 18.152], [-7.984, -13.81, 18.131], [-6.751, -25.098, 18.127], [-10.388, -22.846, 18.11], [-9.171, -20.587, 18.129], [-7.957, -18.372, 18.137], [-6.764, -16.102, 18.132], [-5.527, -13.855, 18.148], [-11.63, -25.087, 18.143], [-7.948, -22.859, 18.127], [-6.703, -20.588, 18.161], [-5.507, -18.311, 18.077], [-11.684, -16.089, 18.136], [-5.498, -22.824, 18.168], [-11.602, -20.555, 18.129], [-11.644, -14.638, 20.087], [-10.418, -12.39, 20.087], [-11.644, -19.134, 20.087], [-10.418, -16.886, 20.087], [-9.192, -14.638, 20.087], [-7.966, -12.39, 20.087], [-11.644, -23.631, 20.087], [-10.418, -21.383, 20.087], [-9.192, -19.134, 20.087], [-7.966, -16.886, 20.087], [-6.74, -14.638, 20.087], [-5.514, -12.39, 20.087], [-9.192, -23.631, 20.087], [-7.966, -21.383, 20.087], [-6.74, -19.134, 20.087], [-5.514, -16.886, 20.087], [-6.74, -23.631, 20.087], [-5.514, -21.383, 20.087], [-9.192, -13.14, 22.089], [-7.966, -24.38, 22.089], [-9.192, -17.636, 22.089], [-7.966, -15.388, 22.089], [-6.74, -13.14, 22.089], [-5.514, -24.38, 22.089], [-9.192, -22.132, 22.089], [-7.966, -19.884, 22.089], [-6.74, -17.636, 22.089], [-5.514, -15.388, 22.089], [-11.644, -13.14, 22.089], [-10.418, -24.38, 22.089], [-6.74, -22.132, 22.089], [-5.514, -19.884, 22.089], [-11.644, -17.636, 22.089], [-10.418, -15.388, 22.089], [-11.644, -22.132, 22.089], [-10.418, -19.884, 22.089]]}, "run_times": ["search of a film's placings with PET-MAD (144 atoms): 293 s on 16 vCPUs (AMD EPYC).", "r²SCAN+rVV10 relaxation of a slab (144 atoms): 2,320 s on 60 vCPUs (Intel Xeon).", "r²SCAN+rVV10 relaxation of a slab, 4 runs (72 atoms): 104 to 630 s each on 16 vCPUs (AMD EPYC, Intel Xeon).", "r²SCAN+rVV10 levels of a slab (144 atoms): 206 s on 60 vCPUs (Intel Xeon)."]}